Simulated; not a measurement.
{"formula": "Tl3Cu3Ta2S8", "space_group": "C2", "property": "Bader charges", "method": {"name": "r²SCAN+rVV10, with Bader's analysis of the density", "program": "our DFT code", "known_error": "In our tests on over 100 crystals, our DFT code's and VASP's mean charges of an element differed by 0.01 e in the median, and by about 0.3 e at most, in perchlorates, where our DFT code's match a calculation with all the electrons."}, "notes": ["Sites are numbered by element in the order of the structure's list, and are given only where an element's atoms differ by 0.05 e or more.", "A Bader charge is not an oxidation state: in a salt it's usually smaller, and in an alloy it also counts how the atoms share the space.", "Our own script averages the atoms' charges, and gives any maximum of the density on a bond between two like atoms of a non-metal or metalloid to those atoms.", "The values leave out spin–orbit coupling.", "The remaining notes are on the crystal's structure and ground state.", "r²SCAN+rVV10 puts Cu's and Ag's filled d levels too high, so such a compound's gap is typically 0.6 to 1.1 eV too narrow, and can close.", "With spin–orbit coupling a gap in r²SCAN+rVV10 is usually too narrow, so it needn't be nearer the real one than the gap without."], "structure": {"cell": {"a": 19.234, "b": 5.514, "c": 7.237, "beta": 96.31}, "sites": [["Tl", "2a", 0, 0, 0], ["Tl", "4c", 0.1785, 0.5091, 0.2071], ["Cu", "2b", 0, 0.747, 0.5], ["Cu", "4c", 0.1263, 0.2452, 0.6808], ["Ta", "4c", 0.1317, 0.7449, 0.6911], ["S", "4c", 0.0383, 0.5094, 0.7564], ["S", "4c", 0.0945, 0.9798, 0.436], ["S", "4c", 0.1663, 1.0016, 0.9319], ["S", "4c", 0.2191, 0.4918, 0.6293]], "relaxed_in": "r²SCAN+rVV10", "starting_structure": "a calculated one from the Materials Project"}, "values": {"mean_charges_e": {"Tl": 0.68, "Cu": 0.46, "Ta": 1.95, "S": -0.91}, "charges_of_unlike_sites_e": {"S1": -0.92, "S2": -0.9, "S3": -0.95, "S4": -0.9}, "mean_basin_volumes_Å3": {"Tl": 31.1, "Cu": 13.4, "Ta": 13.5, "S": 27.6}}, "ground_state": {"method": "r²SCAN+rVV10", "program": "our DFT code", "energy_above_hull_meV_per_atom": 0, "magnetic_order": "none"}, "run_times": {"this_property": ["Our DFT code, r²SCAN+rVV10 single point with Bader charges (16 atoms, 135 k-points): 40 s on 16 vCPUs (AMD EPYC)."]}}